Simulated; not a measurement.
{"formula": "YbFe2O4", "space_group": "C2/m", "property": "optical response and colour of a metal", "method": {"name": "r²SCAN+U (U = 2.5 eV on Fe)", "program": "dft", "known_error": "In our tests on 21 metals, its reflectance near 633 nm missed the measured one by 4 percentage points in the median, but by 19 to 28 in copper, TiN and AuAl₂, and in an earlier test by 38 in VN."}, "notes": ["The spectrum is that of independent particles, without local fields or spin–orbit coupling. The free electrons' damping isn't calculated, but taken as 0.1 eV. The transitions between bands are smeared by 0.1 eV, and their lifetimes, which would smooth peaks and dips, are left out.", "A reflectance is a flat surface's at normal incidence, and the colour is that of its mirror reflection in daylight. They and ε are means over polarisations. The film is free-standing and has that mean ε, and the sunlight is AM1.5G. The sphere is far smaller than the wavelength, and a value for a range is a mean over photon energy.", "The lowest plasmon is taken as the first energy at which ε₁ rises through zero with an ε₂ under 2, or under 5 if that zero is sharp. The strongest peak of energy loss can lie far higher.", "The remaining notes are on the crystal's structure and ground state.", "A real form can lie above another if it is made at high pressure or temperature. DFT can also misrank two forms, as r²SCAN puts rutile above anatase, and hcp Co above bcc.", "r²SCAN binds trivalent Yb too weakly, by about 0.6 eV for each Yb atom beyond its usual error, and divalent YbCl₂ by 0.4, in our tests against measurement. It also puts Yb's filled 4f levels too high, which narrows the gap of a compound of divalent Yb or closes it.", "r²SCAN+U can choose the wrong magnetic order, or give one to a crystal that really has none.", "With a U, an order of the d orbitals can distort a crystal far more than it really does."], "caution": "The crystal's structure or ground state is in some doubt; see the notes after the results.", "values": {"unscreened_plasma_energy_of_free_electrons_eV": 1.49, "least_unscreened_plasma_energy_over_polarisations_eV": 0.19, "polarisation_of_plasmon_and_onset": "in the direction in which the crystal conducts best", "lowest_plasmon_eV": 1.26, "interband_onset_eV": null, "width_of_clear_window_above_plasmon_eV": 0.3, "reflectance_percent": {"450 nm": 13, "550 nm": 13, "633 nm": 14, "650 nm": 14}, "permittivity_at_633_nm": {"ε1": 4.1, "ε2": 1.2}, "interband_ε2": {"0.5 eV": 0.23, "0.75 eV": 0.01, "1 eV": 0.51, "1.25 eV": 0.11, "1.5 eV": 0.45, "2 eV": 1.1, "3 eV": 0.61, "5 eV": 3.0}, "colour_CIELAB": {"L*": 42, "a*": 3, "b*": -1, "C*": 3}, "sunlight_absorbed_by_an_opaque_piece_percent": 81, "daylight_through_a_10_nm_film_percent": 87, "width_of_hyperbolic_range_eV": 0.85, "absorption_of_a_small_sphere_in_water_um2_per_um3": {"400 to 700 nm": 4.0, "700 to 1350 nm": 7.1}, "mean_interband_ε2_from_800_to_2500_nm": 0.2}, "structure": {"cell": {"a": 5.996, "b": 3.456, "c": 8.594, "beta": 103.11}, "sites": [["Yb", "2a", 0, 0, 0], ["Fe", "4i", 0.2155, 0, 0.6432], ["O", "4i", 0.1293, 0, 0.3876], ["O", "4i", 0.2924, 0, 0.8727]], "relaxed_in": "r²SCAN+U (U = 2.5 eV on Fe)", "starting_structure": "a measured one from the Crystallography Open Database"}, "ground_state": {"method": "r²SCAN+U", "program": "dft", "energy_above_hull_meV_per_atom": 29, "magnetic_order": "ferrimagnetic", "kind_of_order_is_decided_in_this_method": false}, "notes_on_the_results": {"notes": ["The free electrons' plasma energy is 1.49 eV (2.5 along b, 0.4 along a and 0.2 perpendicular to the ab plane). The plasmon is given for light polarised in the direction in which the crystal conducts best. With the transitions between bands, the lowest plasmon lies at 1.26 eV, where that polarisation's ε₁ rises through zero and ε₂, with the free electrons' part, is 0.47.", "Up to 8 eV, the mean ε₂ of the transitions between bands has local peaks of 0.51 at 1.0 eV, 1.2 at 1.9 eV and 4.6 at 6.0 eV. For light polarised in the direction in which the crystal conducts best, the ε₂ of the transitions between bands is already over 1 at 0.3 eV, the lowest energy that is looked at, so no onset is given. But it falls under 1 higher up. Counting only energies below 5 eV, it stays there longest from 0.43 eV, and that stretch ends at 1.56 eV. It stays under 1 from the plasmon up to 1.56 eV, which is a clear window of 0.30 eV.", "At 633 nm, depending on the polarisation, the reflectance runs from 10 to 16%, a contrast of 6 points.", "Between 0.5 and 5 eV, a small sphere of it in water absorbs with its most prominent peak at 1.01 eV, where its cross-section for each volume is 26 μm² per μm³ and ε is −3.2 + 1.3i for the polarisation that absorbs most. The sphere's plasmon needs ε₁ near −3.5 and a small ε₂.", "From 0.37 eV to 1.22 eV the crystal is hyperbolic: ε₁ is negative for one polarisation and positive for another, and in both larger in size than ε₂. The loss matters least at 0.71 eV, where ε is −11 + 1.8i along b and 4.2 + 0.02i at 38° from c. Its lower end is set by the positive ε₁, and just beyond it ε is 2.0 + 2.0i at 24° from a. Its upper end is set by the negative ε₁, and just beyond it ε is −0.40 + 0.48i along b.", "These are the figures of the magnetic order that is given, and can change much with that order. The plasma energy and colour can be far off if the moments are false. Correlation, which makes the electrons of a narrow f band heavier, is left out, so the real plasma energies are probably lower. Its free electrons move almost only along one direction. Such a metal often opens a gap by a Peierls distortion, which needs a larger cell or less symmetry than the relaxation allows. r²SCAN+U misplaces the f levels of Yb, so the transitions from or to them are unreliable.", "The remaining notes are on the crystal's structure and ground state.", "The crystal's structure is within 0.1 Å of space group R-3m.", "The crystal's relaxation began in space group R-3m with 7 atoms in the primitive cell, and didn't keep that symmetry.", "One compound that might be among its lowest competing phases, Yb₄Fe₉O₁₇ (structure by analogy, space group C2, with 30 atoms in its primitive cell), went uncalculated, so the energy above the hull may be too low.", "Another structure of this formula, one from the Materials Project in space group P2/m, lies 10 meV per atom below the crystal.", "The lowest calculated mixture of competing phases rests on the fitted energy of Fe, with which that metal's compounds are usually off by 0.1 eV for each of its atoms, and seldom by over 0.3. Alloys and other metal-rich compounds of Fe are left out in r²SCAN+U, and one of them might lower the mixture.", "The magnetic order is undecided, since the lowest states are too close to rank with confidence.", "The crystal comes out as a metal with its U, which suits insulators: a U favours moments, and an order of charges or orbitals that would open a gap can be missed."]}, "run_times": {"this_property": ["r²SCAN+U single point with independent-particle optics, with its SCF unconverged (14 atoms, 576 k-points, 86 empty bands, spin-polarised): 12 min on 16 vCPUs (AMD EPYC).", "r²SCAN+U single point with independent-particle optics (14 atoms, 576 k-points, 86 empty bands, k·p interpolation between the k-points, spin-polarised): 2.7 h on 16 vCPUs (AMD EPYC).", "Together these used 46 vCPU-hours."]}}